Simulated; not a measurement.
{"material": "amorphous Lu₁O₁.₀₉N₀.₂₇ on 4H-SiC", "family": "amorphous insulators on GaN and silicon carbide", "design": {"channel": "4H-SiC", "host": "Lu", "guest": null, "share": 0.2, "nitrogen": 0.2}, "what": "one periodic stack of amorphous Lu₁O₁.₀₉N₀.₂₇ and 4H-SiC(0001), with two interfaces", "formula": "Lu41C120H24N13O54Si120", "method": "Quenched from the melt with the learned potential PET-MAD, and partly relaxed in r²SCAN with the channel's inner planes held. The barriers use this stack's line-up, HSE06 edges for the channel, and dielectric-dependent PBE0 edges for the vibrating glass. The channel is two mirrored halves, whose backs are capped with hydrogen and face each other across a gap.", "check_against_measurements": {"summary": "Barriers for holes were compared with 18 photoemission values from three groups, mostly of simple oxides on GaN. A change of insulator within one group's values was 0.63 eV off, against 1.03 eV for predicting no change, but among the metal oxides alone it was hardly better than predicting no change. Barriers for electrons failed the same check (1.6 eV off, no better than no change), and oxynitrides, the interface's own dipole and the other properties are unchecked.", "properties": {"barrier for holes": {"bar": "missed, with an error in a change of 0.63 eV, where 0.5 was allowed and predicting no change gives 1.03", "least_change_taken_as_resolved": "0.65 eV"}}, "failed": {"barrier for electrons": "an error in a change of 1.63 eV, against a bar of 0.50 and 1.60 for predicting no change"}}, "known_limit": "Against 12 measured cases on GaN and SiC, ten of this method's conduction edges were within about 0.8 eV, as often high as low. MgO's was about 3 eV too low, and that of an oxide of Al and Ti 1.5 eV too high. So a change in the barrier for electrons between insulators was no better than predicting none.", "caveats": ["By our own rule, a cell is partly crystallised if its cations' strongest Bragg peak is over half a perfect crystal's. Glassy ones have 0.15 to 0.4 of it, and some lie between.", "The hybrid's gaps of these glasses can miss those of real films by about 2 eV either way. Silica's is 9.9 eV against a measured 8.9 (Afanas'ev and Stesmans, 2000), and MgO's barriers on GaN are 2.3 eV for holes and 0.1 for electrons, against a measured 1.2 and 2.8 (Supardan and colleagues, 2019)."], "quench_ps": 13.8, "partly_crystallised": false, "strongest_bragg_peak_of_the_cations": 0.308, "barriers_ev": {"electrons": -0.768, "holes": 1.403}, "r2scan_gap_at_one_k_point_ev": 1.811, "largest_force_left_ev_angstrom": 0.156, "structure_from_learned_potential": {"lattice_angstrom": [[9.228, 5.328, 0.0], [-9.228, 5.328, 0.0], [0.0, 0.0, 47.345]], "sites_fractional": [["Si", 0.0038, 0.5043, 0.5796], ["Si", 0.1686, 0.8347, 0.5795], ["Si", 0.0017, 0.0029, 0.5791], ["Si", 0.1666, 0.3344, 0.5786], ["Si", 0.3328, 0.6695, 0.579], ["Si", 0.3322, 0.1695, 0.5811], ["Si", 0.5013, 0.5029, 0.5793], ["Si", 0.67, 0.835, 0.5778], ["Si", 0.5024, 0.0036, 0.5785], ["Si", 0.6771, 0.334, 0.5784], ["Si", 0.8323, 0.6669, 0.5785], ["Si", 0.8365, 0.1655, 0.5809], ["C", 0.168, 0.67, 0.5656], ["C", 0.3336, 0.0023, 0.5665], ["C", 0.1678, 0.1686, 0.5656], ["C", 0.3337, 0.5022, 0.5658], ["C", 0.5011, 0.835, 0.5659], ["C", 0.5043, 0.3341, 0.5671], ["C", 0.6673, 0.6673, 0.5649], ["C", 0.8362, 0.0011, 0.5653], ["C", 0.6702, 0.1662, 0.5654], ["C", 0.8376, 0.5032, 0.5655], ["C", 0.0019, 0.8347, 0.5663], ["C", 0.0005, 0.3355, 0.5662], ["Si", 0.1667, 0.6671, 0.5257], ["Si", 0.3331, 0.0006, 0.5261], ["Si", 0.1669, 0.167, 0.5259], ["Si", 0.3332, 0.5004, 0.5259], ["Si", 0.5, 0.8335, 0.5257], ["Si", 0.5006, 0.3331, 0.5265], ["Si", 0.6667, 0.6666, 0.5254], ["Si", 0.8341, 0.0006, 0.5257], ["Si", 0.6674, 0.1665, 0.5257], ["Si", 0.834, 0.5004, 0.5256], ["Si", 0.0004, 0.8337, 0.526], ["Si", 0.9997, 0.3335, 0.5262], ["C", 0.1667, 0.5, 0.5125], ["C", 0.3333, 0.8333, 0.5125], ["C", 0.1667, 1.0, 0.5125], ["C", 0.3333, 0.3333, 0.5125], ["C", 0.5, 0.6667, 0.5125], ["C", 0.5, 0.1667, 0.5125], ["C", 0.6667, 0.5, 0.5125], ["C", 0.8333, 0.8333, 0.5125], ["C", 0.6667, 1.0, 0.5125], ["C", 0.8333, 0.3333, 0.5125], ["C", 0.0, 0.6667, 0.5125], ["C", 0.0, 0.1667, 0.5125], ["Si", 0.1667, 0.5, 0.4725], ["Si", 0.3333, 0.8333, 0.4725], ["Si", 0.1667, 1.0, 0.4725], ["Si", 0.3333, 0.3333, 0.4725], ["Si", 0.5, 0.6667, 0.4725], ["Si", 0.5, 0.1667, 0.4725], ["Si", 0.6667, 0.5, 0.4725], ["Si", 0.8333, 0.8333, 0.4725], ["Si", 0.6667, 1.0, 0.4725], ["Si", 0.8333, 0.3333, 0.4725], ["Si", 0.0, 0.6667, 0.4725], ["Si", 0.0, 0.1667, 0.4725], ["C", 0.1667, 0.6667, 0.4591], ["C", 0.3333, 0.0, 0.4591], ["C", 0.1667, 0.1667, 0.4591], ["C", 0.3333, 0.5, 0.4591], ["C", 0.5, 0.8333, 0.4591], ["C", 0.5, 0.3333, 0.4591], ["C", 0.6667, 0.6667, 0.4591], ["C", 0.8333, 0.0, 0.4591], ["C", 0.6667, 0.1667, 0.4591], ["C", 0.8333, 0.5, 0.4591], ["C", 0.0, 0.8333, 0.4591], ["C", 0.0, 0.3333, 0.4591], ["Si", 0.1667, 0.6667, 0.4193], ["Si", 0.3333, 0.0, 0.4193], ["Si", 0.1667, 0.1667, 0.4193], ["Si", 0.3333, 0.5, 0.4193], ["Si", 0.5, 0.8333, 0.4193], ["Si", 0.5, 0.3333, 0.4193], ["Si", 0.6667, 0.6667, 0.4193], ["Si", 0.8333, 0.0, 0.4193], ["Si", 0.6667, 0.1667, 0.4193], ["Si", 0.8333, 0.5, 0.4193], ["Si", 0.0, 0.8333, 0.4193], ["Si", 0.0, 0.3333, 0.4193], ["C", 1.0, 0.5, 0.4061], ["C", 0.1667, 0.8333, 0.4061], ["C", 0.0, 0.0, 0.4061], ["C", 0.1667, 0.3333, 0.4061], ["C", 0.3333, 0.6667, 0.4061], ["C", 0.3333, 0.1667, 0.4061], ["C", 0.5, 0.5, 0.4061], ["C", 0.6667, 0.8333, 0.4061], ["C", 0.5, 1.0, 0.4061], ["C", 0.6667, 0.3333, 0.4061], ["C", 0.8333, 0.6667, 0.4061], ["C", 0.8333, 0.1667, 0.4061], ["Si", 1.0, 0.5, 0.3661], ["Si", 0.1667, 0.8333, 0.3661], ["Si", 0.0, 0.0, 0.3661], ["Si", 0.1667, 0.3333, 0.3661], ["Si", 0.3333, 0.6667, 0.3661], ["Si", 0.3333, 0.1667, 0.3661], ["Si", 0.5, 0.5, 0.3661], ["Si", 0.6667, 0.8333, 0.3661], ["Si", 0.5, 1.0, 0.3661], ["Si", 0.6667, 0.3333, 0.3661], ["Si", 0.8333, 0.6667, 0.3661], ["Si", 0.8333, 0.1667, 0.3661], ["C", 0.1667, 0.6667, 0.3528], ["C", 0.3333, 0.0, 0.3528], ["C", 0.1667, 0.1667, 0.3528], ["C", 0.3333, 0.5, 0.3528], ["C", 0.5, 0.8333, 0.3528], ["C", 0.5, 0.3333, 0.3528], ["C", 0.6667, 0.6667, 0.3528], ["C", 0.8333, 0.0, 0.3528], ["C", 0.6667, 0.1667, 0.3528], ["C", 0.8333, 0.5, 0.3528], ["C", 0.0, 0.8333, 0.3528], ["C", 0.0, 0.3333, 0.3528], ["H", 0.1667, 0.6667, 0.3302], ["H", 0.3333, 0.0, 0.3302], ["H", 0.1667, 0.1667, 0.3302], ["H", 0.3333, 0.5, 0.3302], ["H", 0.5, 0.8333, 0.3302], ["H", 0.5, 0.3333, 0.3302], ["H", 0.6667, 0.6667, 0.3302], ["H", 0.8333, 0.0, 0.3302], ["H", 0.6667, 0.1667, 0.3302], ["H", 0.8333, 0.5, 0.3302], ["H", 0.0, 0.8333, 0.3302], ["H", 0.0, 0.3333, 0.3302], ["Si", 0.001, 0.5022, 0.9993], ["Si", 0.1608, 0.8301, 0.001], ["Si", 0.0001, 0.9983, 0.9993], ["Si", 0.1684, 0.3321, 0.9977], ["Si", 0.3369, 0.6703, 0.0011], ["Si", 0.3321, 0.1608, 0.9993], ["Si", 0.4996, 0.5008, 0.0012], ["Si", 0.6674, 0.8369, 0.9993], ["Si", 0.4976, 0.9985, 0.0008], ["Si", 0.6677, 0.3379, 0.9999], ["Si", 0.8296, 0.6701, 1.0], ["Si", 0.8315, 0.1666, 0.0002], ["C", 0.1666, 0.6656, 0.0137], ["C", 0.3312, 0.9975, 0.0138], ["C", 0.1679, 0.1663, 0.0125], ["C", 0.3318, 0.4991, 0.0132], ["C", 0.5021, 0.836, 0.014], ["C", 0.4986, 0.3319, 0.0128], ["C", 0.664, 0.6685, 0.0138], ["C", 0.834, 0.0016, 0.0131], ["C", 0.6655, 0.1688, 0.0128], ["C", 0.834, 0.5028, 0.0129], ["C", 0.9963, 0.8328, 0.0139], ["C", 0.0009, 0.3337, 0.0121], ["Si", 0.1664, 0.6662, 0.0533], ["Si", 0.3328, 0.9997, 0.0533], ["Si", 0.1669, 0.1668, 0.0526], ["Si", 0.3326, 0.4994, 0.0531], ["Si", 0.5006, 0.8338, 0.0534], ["Si", 0.4996, 0.3328, 0.053], ["Si", 0.6663, 0.6674, 0.0533], ["Si", 0.8335, 0.0002, 0.0529], ["Si", 0.6666, 0.1672, 0.053], ["Si", 0.8337, 0.5006, 0.0529], ["Si", 0.9991, 0.8333, 0.0533], ["Si", 0.0006, 0.3334, 0.0526], ["C", 0.1667, 0.5, 0.0664], ["C", 0.3333, 0.8333, 0.0664], ["C", 0.1667, 1.0, 0.0664], ["C", 0.3333, 0.3333, 0.0664], ["C", 0.5, 0.6667, 0.0664], ["C", 0.5, 0.1667, 0.0664], ["C", 0.6667, 0.5, 0.0664], ["C", 0.8333, 0.8333, 0.0664], ["C", 0.6667, 1.0, 0.0664], ["C", 0.8333, 0.3333, 0.0664], ["C", 0.0, 0.6667, 0.0664], ["C", 0.0, 0.1667, 0.0664], ["Si", 0.1667, 0.5, 0.1064], ["Si", 0.3333, 0.8333, 0.1064], ["Si", 0.1667, 1.0, 0.1064], ["Si", 0.3333, 0.3333, 0.1064], ["Si", 0.5, 0.6667, 0.1064], ["Si", 0.5, 0.1667, 0.1064], ["Si", 0.6667, 0.5, 0.1064], ["Si", 0.8333, 0.8333, 0.1064], ["Si", 0.6667, 1.0, 0.1064], ["Si", 0.8333, 0.3333, 0.1064], ["Si", 0.0, 0.6667, 0.1064], ["Si", 0.0, 0.1667, 0.1064], ["C", 0.1667, 0.6667, 0.1197], ["C", 0.3333, 0.0, 0.1197], ["C", 0.1667, 0.1667, 0.1197], ["C", 0.3333, 0.5, 0.1197], ["C", 0.5, 0.8333, 0.1197], ["C", 0.5, 0.3333, 0.1197], ["C", 0.6667, 0.6667, 0.1197], ["C", 0.8333, 0.0, 0.1197], ["C", 0.6667, 0.1667, 0.1197], ["C", 0.8333, 0.5, 0.1197], ["C", 0.0, 0.8333, 0.1197], ["C", 0.0, 0.3333, 0.1197], ["Si", 0.1667, 0.6667, 0.1596], ["Si", 0.3333, 0.0, 0.1596], ["Si", 0.1667, 0.1667, 0.1596], ["Si", 0.3333, 0.5, 0.1596], ["Si", 0.5, 0.8333, 0.1596], ["Si", 0.5, 0.3333, 0.1596], ["Si", 0.6667, 0.6667, 0.1596], ["Si", 0.8333, 0.0, 0.1596], ["Si", 0.6667, 0.1667, 0.1596], ["Si", 0.8333, 0.5, 0.1596], ["Si", 0.0, 0.8333, 0.1596], ["Si", 0.0, 0.3333, 0.1596], ["C", 1.0, 0.5, 0.1727], ["C", 0.1667, 0.8333, 0.1727], ["C", 0.0, 0.0, 0.1727], ["C", 0.1667, 0.3333, 0.1727], ["C", 0.3333, 0.6667, 0.1727], ["C", 0.3333, 0.1667, 0.1727], ["C", 0.5, 0.5, 0.1727], ["C", 0.6667, 0.8333, 0.1727], ["C", 0.5, 1.0, 0.1727], ["C", 0.6667, 0.3333, 0.1727], ["C", 0.8333, 0.6667, 0.1727], ["C", 0.8333, 0.1667, 0.1727], ["Si", 1.0, 0.5, 0.2127], ["Si", 0.1667, 0.8333, 0.2127], ["Si", 0.0, 0.0, 0.2127], ["Si", 0.1667, 0.3333, 0.2127], ["Si", 0.3333, 0.6667, 0.2127], ["Si", 0.3333, 0.1667, 0.2127], ["Si", 0.5, 0.5, 0.2127], ["Si", 0.6667, 0.8333, 0.2127], ["Si", 0.5, 1.0, 0.2127], ["Si", 0.6667, 0.3333, 0.2127], ["Si", 0.8333, 0.6667, 0.2127], ["Si", 0.8333, 0.1667, 0.2127], ["C", 0.1667, 0.6667, 0.226], ["C", 0.3333, 0.0, 0.226], ["C", 0.1667, 0.1667, 0.226], ["C", 0.3333, 0.5, 0.226], ["C", 0.5, 0.8333, 0.226], ["C", 0.5, 0.3333, 0.226], ["C", 0.6667, 0.6667, 0.226], ["C", 0.8333, 0.0, 0.226], ["C", 0.6667, 0.1667, 0.226], ["C", 0.8333, 0.5, 0.226], ["C", 0.0, 0.8333, 0.226], ["C", 0.0, 0.3333, 0.226], ["H", 0.1667, 0.6667, 0.2486], ["H", 0.3333, 0.0, 0.2486], ["H", 0.1667, 0.1667, 0.2486], ["H", 0.3333, 0.5, 0.2486], ["H", 0.5, 0.8333, 0.2486], ["H", 0.5, 0.3333, 0.2486], ["H", 0.6667, 0.6667, 0.2486], ["H", 0.8333, 0.0, 0.2486], ["H", 0.6667, 0.1667, 0.2486], ["H", 0.8333, 0.5, 0.2486], ["H", 0.0, 0.8333, 0.2486], ["H", 0.0, 0.3333, 0.2486], ["Lu", 0.9735, 0.8759, 0.7685], ["Lu", 0.8707, 0.3292, 0.6424], ["O", 0.5297, 0.3983, 0.7843], ["N", 0.327, 0.1727, 0.6173], ["O", 0.8491, 0.416, 0.7955], ["Lu", 0.653, 0.9855, 0.6393], ["O", 0.338, 0.1516, 0.9643], ["O", 0.1521, 0.8267, 0.9674], ["O", 0.5394, 0.583, 0.7164], ["Lu", 0.9873, 0.8305, 0.6404], ["O", 0.8822, 0.2443, 0.8358], ["O", 0.9955, 0.6724, 0.6685], ["O", 0.6584, 0.5041, 0.6681], ["Lu", 0.4362, 0.1297, 0.8681], ["Lu", 0.6641, 0.679, 0.6415], ["O", 0.8277, 0.671, 0.6131], ["O", 0.1042, 0.4542, 0.6636], ["O", 0.7994, 0.6867, 0.7876], ["O", 0.8123, 0.6671, 0.966], ["Lu", 0.5919, 0.6664, 0.937], ["O", 0.6367, 0.1708, 0.7686], ["O", 0.4866, 0.2017, 0.669], ["O", 0.7023, 0.3368, 0.6132], ["Lu", 0.8382, 0.6571, 0.6966], ["N", 0.8462, 0.9766, 0.7773], ["O", 0.822, 0.1626, 0.9651], ["O", 0.0027, 0.5079, 0.9645], ["O", 0.0093, 0.5149, 0.6143], ["Lu", 0.3927, 0.4618, 0.8073], ["Lu", 0.2313, 0.3642, 0.8795], ["Lu", 0.456, 0.7345, 0.7011], ["Lu", 0.3138, 0.9284, 0.9386], ["O", 0.3496, 0.6788, 0.9669], ["Lu", 0.3593, 0.3238, 0.9392], ["Lu", 0.6179, 0.9568, 0.7655], ["Lu", 0.04, 0.2008, 0.7687], ["N", 0.7447, 0.1458, 0.6756], ["O", 0.1673, 0.3326, 0.6134], ["Lu", 0.4947, 0.3764, 0.6978], ["N", 0.1255, 0.4906, 0.8641], ["Lu", 0.6229, 0.5843, 0.7557], ["O", 0.686, 0.5654, 0.9119], ["Lu", 0.0555, 0.4592, 0.8183], ["O", 0.9781, 0.8348, 0.7259], ["O", 0.3742, 0.266, 0.8961], ["Lu", 0.6926, 0.8074, 0.8102], ["O", 0.1627, 0.9976, 0.6652], ["Lu", 0.196, 0.5404, 0.9399], ["N", 0.6434, 0.3293, 0.851], ["Lu", 0.1639, 0.6649, 0.6467], ["Lu", 0.9128, 0.3185, 0.8775], ["O", 0.0074, 0.0044, 0.614], ["N", 0.1839, 0.4082, 0.7899], ["O", 0.73, 0.4795, 0.7297], ["O", 0.6669, 0.8386, 0.9651], ["Lu", 0.5659, 0.4672, 0.8735], ["Lu", 0.407, 0.1301, 0.7697], ["Lu", 0.9831, 0.1504, 0.9418], ["Lu", 0.1502, 0.1721, 0.6433], ["O", 0.5023, 0.0058, 0.6135], ["O", 0.1686, 0.0864, 0.7615], ["Lu", 0.8342, 0.5274, 0.9382], ["Lu", 0.536, 0.3438, 0.6334], ["O", 0.485, 0.0779, 0.9093], ["O", 0.6348, 0.6165, 0.8372], ["Lu", 0.3467, 0.0086, 0.6428], ["O", 0.3635, 0.3743, 0.8468], ["O", 0.357, 0.8959, 0.8601], ["O", 0.186, 0.6774, 0.8038], ["Lu", 0.5316, 0.0727, 0.6978], ["O", 0.3876, 0.9026, 0.7681], ["N", 0.1722, 0.3306, 0.9607], ["O", 0.6732, 0.3455, 0.9645], ["O", 0.8314, 0.8251, 0.6712], ["N", 0.3856, 0.8796, 0.6757], ["O", 0.0008, 1.0, 0.9652], ["O", 0.2124, 0.725, 0.9166], ["Lu", 0.6858, 0.1939, 0.8174], ["O", 0.4251, 0.0988, 0.8154], ["Lu", 0.8409, 0.0712, 0.705], ["O", 0.4035, 0.1623, 0.7236], ["Lu", 0.1657, 0.0309, 0.7097], ["O", 0.4993, 0.4967, 0.9662], ["N", 0.8336, 0.1568, 0.6166], ["Lu", 0.2868, 0.6359, 0.7678], ["O", 0.169, 0.8318, 0.6156], ["O", 0.0679, 0.1497, 0.696], ["N", 0.5072, 0.683, 0.7819], ["O", 0.8195, 0.3449, 0.9148], ["Lu", 0.3709, 0.8803, 0.8158], ["Lu", 0.1373, 0.3828, 0.7025], ["O", 0.4955, 0.9995, 0.9661], ["Lu", 0.7164, 0.4956, 0.8143], ["N", 0.9469, 0.2696, 0.7345], ["Lu", 0.8134, 0.3577, 0.7512], ["O", 0.6749, 0.8374, 0.6124], ["O", 0.4949, 0.6914, 0.6609], ["N", 0.5008, 0.5085, 0.6151], ["O", 0.0232, 0.2234, 0.8993], ["N", 0.3749, 0.5487, 0.9083], ["O", 0.6039, 0.9567, 0.8141], ["Lu", 0.656, 0.1733, 0.9391], ["O", 0.3151, 0.3596, 0.673], ["Lu", 0.2952, 0.6954, 0.8804], ["Lu", 0.3303, 0.5075, 0.6383], ["O", 0.2633, 0.5851, 0.7236], ["O", 0.318, 0.6694, 0.6137], ["O", 0.6163, 0.935, 0.7212]]}, "structure_after_r2scan": {"lattice_angstrom": [[9.228, 5.328, 0.0], [-9.228, 5.328, 0.0], [0.0, 0.0, 47.345]], "sites_fractional": [["Si", 0.0015, 0.5014, 0.5791], ["Si", 0.1658, 0.8316, 0.5794], ["Si", 0.9991, 0.9993, 0.5784], ["Si", 0.1644, 0.3327, 0.5779], ["Si", 0.3306, 0.6666, 0.5791], ["Si", 0.3316, 0.1662, 0.5802], ["Si", 0.499, 0.5003, 0.5793], ["Si", 0.6683, 0.8324, 0.5775], ["Si", 0.5002, 0.001, 0.5782], ["Si", 0.6763, 0.3324, 0.5779], ["Si", 0.8307, 0.6653, 0.5786], ["Si", 0.8341, 0.1629, 0.5799], ["C", 0.1664, 0.6676, 0.5656], ["C", 0.3316, 0.999, 0.5663], ["C", 0.1663, 0.1663, 0.5655], ["C", 0.3324, 0.5004, 0.5656], ["C", 0.4994, 0.8328, 0.566], ["C", 0.5034, 0.3324, 0.5669], ["C", 0.6656, 0.6651, 0.565], ["C", 0.8343, 0.9986, 0.565], ["C", 0.6678, 0.1641, 0.5651], ["C", 0.8362, 0.502, 0.5653], ["C", 0.0001, 0.8322, 0.5662], ["C", 0.9986, 0.3333, 0.5657], ["Si", 0.1664, 0.6668, 0.5257], ["Si", 0.3327, 0.9998, 0.526], ["Si", 0.1666, 0.1665, 0.5257], ["Si", 0.3332, 0.5003, 0.5258], ["Si", 0.4996, 0.833, 0.5258], ["Si", 0.5006, 0.333, 0.5263], ["Si", 0.6664, 0.6661, 0.5255], ["Si", 0.8338, 0.0001, 0.5255], ["Si", 0.667, 0.166, 0.5256], ["Si", 0.8339, 0.5005, 0.5256], ["Si", 0.0001, 0.833, 0.5259], ["Si", 0.9993, 0.3332, 0.5259], ["C", 0.1667, 0.5, 0.5125], ["C", 0.3333, 0.8333, 0.5125], ["C", 0.1667, 1.0, 0.5125], ["C", 0.3333, 0.3333, 0.5125], ["C", 0.5, 0.6667, 0.5125], ["C", 0.5, 0.1667, 0.5125], ["C", 0.6667, 0.5, 0.5125], ["C", 0.8333, 0.8333, 0.5125], ["C", 0.6667, 1.0, 0.5125], ["C", 0.8333, 0.3333, 0.5125], ["C", 0.0, 0.6667, 0.5125], ["C", 0.0, 0.1667, 0.5125], ["Si", 0.1667, 0.5, 0.4725], ["Si", 0.3333, 0.8333, 0.4725], ["Si", 0.1667, 1.0, 0.4725], ["Si", 0.3333, 0.3333, 0.4725], ["Si", 0.5, 0.6667, 0.4725], ["Si", 0.5, 0.1667, 0.4725], ["Si", 0.6667, 0.5, 0.4725], ["Si", 0.8333, 0.8333, 0.4725], ["Si", 0.6667, 1.0, 0.4725], ["Si", 0.8333, 0.3333, 0.4725], ["Si", 0.0, 0.6667, 0.4725], ["Si", 0.0, 0.1667, 0.4725], ["C", 0.1667, 0.6667, 0.4591], ["C", 0.3333, 0.0, 0.4591], ["C", 0.1667, 0.1667, 0.4591], ["C", 0.3333, 0.5, 0.4591], ["C", 0.5, 0.8333, 0.4591], ["C", 0.5, 0.3333, 0.4591], ["C", 0.6667, 0.6667, 0.4591], ["C", 0.8333, 0.0, 0.4591], ["C", 0.6667, 0.1667, 0.4591], ["C", 0.8333, 0.5, 0.4591], ["C", 0.0, 0.8333, 0.4591], ["C", 0.0, 0.3333, 0.4591], ["Si", 0.1667, 0.6667, 0.4193], ["Si", 0.3333, 0.0, 0.4193], ["Si", 0.1667, 0.1667, 0.4193], ["Si", 0.3333, 0.5, 0.4193], ["Si", 0.5, 0.8333, 0.4193], ["Si", 0.5, 0.3333, 0.4193], ["Si", 0.6667, 0.6667, 0.4193], ["Si", 0.8333, 0.0, 0.4193], ["Si", 0.6667, 0.1667, 0.4193], ["Si", 0.8333, 0.5, 0.4193], ["Si", 0.0, 0.8333, 0.4193], ["Si", 0.0, 0.3333, 0.4193], ["C", 1.0, 0.5, 0.4061], ["C", 0.1667, 0.8333, 0.4061], ["C", 0.0, 0.0, 0.4061], ["C", 0.1667, 0.3333, 0.4061], ["C", 0.3333, 0.6667, 0.4061], ["C", 0.3333, 0.1667, 0.4061], ["C", 0.5, 0.5, 0.4061], ["C", 0.6667, 0.8333, 0.4061], ["C", 0.5, 1.0, 0.4061], ["C", 0.6667, 0.3333, 0.4061], ["C", 0.8333, 0.6667, 0.4061], ["C", 0.8333, 0.1667, 0.4061], ["Si", 1.0, 0.5, 0.3661], ["Si", 0.1667, 0.8333, 0.3661], ["Si", 0.0, 0.0, 0.3661], ["Si", 0.1667, 0.3333, 0.3661], ["Si", 0.3333, 0.6667, 0.3661], ["Si", 0.3333, 0.1667, 0.3661], ["Si", 0.5, 0.5, 0.3661], ["Si", 0.6667, 0.8333, 0.3661], ["Si", 0.5, 1.0, 0.3661], ["Si", 0.6667, 0.3333, 0.3661], ["Si", 0.8333, 0.6667, 0.3661], ["Si", 0.8333, 0.1667, 0.3661], ["C", 0.1667, 0.6667, 0.3528], ["C", 0.3333, 0.0, 0.3528], ["C", 0.1667, 0.1667, 0.3528], ["C", 0.3333, 0.5, 0.3528], ["C", 0.5, 0.8333, 0.3528], ["C", 0.5, 0.3333, 0.3528], ["C", 0.6667, 0.6667, 0.3528], ["C", 0.8333, 0.0, 0.3528], ["C", 0.6667, 0.1667, 0.3528], ["C", 0.8333, 0.5, 0.3528], ["C", 0.0, 0.8333, 0.3528], ["C", 0.0, 0.3333, 0.3528], ["H", 0.1667, 0.6667, 0.3302], ["H", 0.3333, 0.0, 0.3302], ["H", 0.1667, 0.1667, 0.3302], ["H", 0.3333, 0.5, 0.3302], ["H", 0.5, 0.8333, 0.3302], ["H", 0.5, 0.3333, 0.3302], ["H", 0.6667, 0.6667, 0.3302], ["H", 0.8333, 0.0, 0.3302], ["H", 0.6667, 0.1667, 0.3302], ["H", 0.8333, 0.5, 0.3302], ["H", 0.0, 0.8333, 0.3302], ["H", 0.0, 0.3333, 0.3302], ["Si", 0.0018, 0.5005, 0.0002], ["Si", 0.1624, 0.8329, 0.0004], ["Si", 0.9993, 0.9966, 0.9994], ["Si", 0.1661, 0.3275, 0.9981], ["Si", 0.3351, 0.6731, 0.0006], ["Si", 0.3342, 0.1626, 0.9995], ["Si", 0.4981, 0.499, 0.0011], ["Si", 0.6674, 0.8374, 0.9994], ["Si", 0.4985, 0.9992, 0.0019], ["Si", 0.6681, 0.3377, 0.9999], ["Si", 0.831, 0.6676, 0.9998], ["Si", 0.8303, 0.1655, 0.0005], ["C", 0.1663, 0.6672, 0.0136], ["C", 0.3316, 0.998, 0.0139], ["C", 0.1676, 0.1642, 0.0127], ["C", 0.3308, 0.5002, 0.0121], ["C", 0.5016, 0.8347, 0.014], ["C", 0.4998, 0.3331, 0.0131], ["C", 0.6648, 0.6675, 0.013], ["C", 0.8339, 0.0011, 0.0132], ["C", 0.6658, 0.1692, 0.0132], ["C", 0.8347, 0.5019, 0.0129], ["C", 0.9964, 0.8314, 0.0135], ["C", 0.0003, 0.3319, 0.0124], ["Si", 0.1666, 0.6668, 0.0532], ["Si", 0.3326, 0.9996, 0.0533], ["Si", 0.1667, 0.1662, 0.0526], ["Si", 0.3322, 0.4997, 0.0528], ["Si", 0.5003, 0.8332, 0.0535], ["Si", 0.5, 0.333, 0.0531], ["Si", 0.6664, 0.6671, 0.053], ["Si", 0.8335, 0.0001, 0.053], ["Si", 0.6666, 0.1674, 0.0533], ["Si", 0.8337, 0.5005, 0.053], ["Si", 0.9992, 0.8329, 0.0531], ["Si", 0.0005, 0.3328, 0.0527], ["C", 0.1667, 0.5, 0.0664], ["C", 0.3333, 0.8333, 0.0664], ["C", 0.1667, 1.0, 0.0664], ["C", 0.3333, 0.3333, 0.0664], ["C", 0.5, 0.6667, 0.0664], ["C", 0.5, 0.1667, 0.0664], ["C", 0.6667, 0.5, 0.0664], ["C", 0.8333, 0.8333, 0.0664], ["C", 0.6667, 1.0, 0.0664], ["C", 0.8333, 0.3333, 0.0664], ["C", 0.0, 0.6667, 0.0664], ["C", 0.0, 0.1667, 0.0664], ["Si", 0.1667, 0.5, 0.1064], ["Si", 0.3333, 0.8333, 0.1064], ["Si", 0.1667, 1.0, 0.1064], ["Si", 0.3333, 0.3333, 0.1064], ["Si", 0.5, 0.6667, 0.1064], ["Si", 0.5, 0.1667, 0.1064], ["Si", 0.6667, 0.5, 0.1064], ["Si", 0.8333, 0.8333, 0.1064], ["Si", 0.6667, 1.0, 0.1064], ["Si", 0.8333, 0.3333, 0.1064], ["Si", 0.0, 0.6667, 0.1064], ["Si", 0.0, 0.1667, 0.1064], ["C", 0.1667, 0.6667, 0.1197], ["C", 0.3333, 0.0, 0.1197], ["C", 0.1667, 0.1667, 0.1197], ["C", 0.3333, 0.5, 0.1197], ["C", 0.5, 0.8333, 0.1197], ["C", 0.5, 0.3333, 0.1197], ["C", 0.6667, 0.6667, 0.1197], ["C", 0.8333, 0.0, 0.1197], ["C", 0.6667, 0.1667, 0.1197], ["C", 0.8333, 0.5, 0.1197], ["C", 0.0, 0.8333, 0.1197], ["C", 0.0, 0.3333, 0.1197], ["Si", 0.1667, 0.6667, 0.1596], ["Si", 0.3333, 0.0, 0.1596], ["Si", 0.1667, 0.1667, 0.1596], ["Si", 0.3333, 0.5, 0.1596], ["Si", 0.5, 0.8333, 0.1596], ["Si", 0.5, 0.3333, 0.1596], ["Si", 0.6667, 0.6667, 0.1596], ["Si", 0.8333, 0.0, 0.1596], ["Si", 0.6667, 0.1667, 0.1596], ["Si", 0.8333, 0.5, 0.1596], ["Si", 0.0, 0.8333, 0.1596], ["Si", 0.0, 0.3333, 0.1596], ["C", 1.0, 0.5, 0.1727], ["C", 0.1667, 0.8333, 0.1727], ["C", 0.0, 0.0, 0.1727], ["C", 0.1667, 0.3333, 0.1727], ["C", 0.3333, 0.6667, 0.1727], ["C", 0.3333, 0.1667, 0.1727], ["C", 0.5, 0.5, 0.1727], ["C", 0.6667, 0.8333, 0.1727], ["C", 0.5, 1.0, 0.1727], ["C", 0.6667, 0.3333, 0.1727], ["C", 0.8333, 0.6667, 0.1727], ["C", 0.8333, 0.1667, 0.1727], ["Si", 1.0, 0.5, 0.2127], ["Si", 0.1667, 0.8333, 0.2127], ["Si", 0.0, 0.0, 0.2127], ["Si", 0.1667, 0.3333, 0.2127], ["Si", 0.3333, 0.6667, 0.2127], ["Si", 0.3333, 0.1667, 0.2127], ["Si", 0.5, 0.5, 0.2127], ["Si", 0.6667, 0.8333, 0.2127], ["Si", 0.5, 1.0, 0.2127], ["Si", 0.6667, 0.3333, 0.2127], ["Si", 0.8333, 0.6667, 0.2127], ["Si", 0.8333, 0.1667, 0.2127], ["C", 0.1667, 0.6667, 0.226], ["C", 0.3333, 0.0, 0.226], ["C", 0.1667, 0.1667, 0.226], ["C", 0.3333, 0.5, 0.226], ["C", 0.5, 0.8333, 0.226], ["C", 0.5, 0.3333, 0.226], ["C", 0.6667, 0.6667, 0.226], ["C", 0.8333, 0.0, 0.226], ["C", 0.6667, 0.1667, 0.226], ["C", 0.8333, 0.5, 0.226], ["C", 0.0, 0.8333, 0.226], ["C", 0.0, 0.3333, 0.226], ["H", 0.1667, 0.6667, 0.2486], ["H", 0.3333, 0.0, 0.2486], ["H", 0.1667, 0.1667, 0.2486], ["H", 0.3333, 0.5, 0.2486], ["H", 0.5, 0.8333, 0.2486], ["H", 0.5, 0.3333, 0.2486], ["H", 0.6667, 0.6667, 0.2486], ["H", 0.8333, 0.0, 0.2486], ["H", 0.6667, 0.1667, 0.2486], ["H", 0.8333, 0.5, 0.2486], ["H", 0.0, 0.8333, 0.2486], ["H", 0.0, 0.3333, 0.2486], ["Lu", 0.967, 0.8445, 0.7688], ["Lu", 0.8679, 0.3222, 0.6417], ["O", 0.5181, 0.3595, 0.7834], ["N", 0.3276, 0.1664, 0.6166], ["O", 0.8378, 0.3882, 0.7964], ["Lu", 0.6516, 0.9811, 0.6379], ["O", 0.3481, 0.1636, 0.9651], ["O", 0.1576, 0.8347, 0.9664], ["O", 0.5243, 0.565, 0.7173], ["Lu", 0.9837, 0.828, 0.6413], ["O", 0.869, 0.2066, 0.8353], ["O", 0.984, 0.6611, 0.6678], ["O", 0.6456, 0.4946, 0.6683], ["Lu", 0.4334, 0.0988, 0.8708], ["Lu", 0.6587, 0.6737, 0.6416], ["O", 0.8254, 0.6702, 0.6133], ["O", 0.0977, 0.4456, 0.6637], ["O", 0.7871, 0.6546, 0.7865], ["O", 0.8144, 0.6588, 0.9649], ["Lu", 0.6432, 0.6657, 0.9412], ["O", 0.6299, 0.1433, 0.7688], ["O", 0.4882, 0.1937, 0.6686], ["O", 0.702, 0.3342, 0.6127], ["Lu", 0.8284, 0.6416, 0.6967], ["N", 0.8383, 0.947, 0.7741], ["O", 0.8198, 0.1608, 0.9653], ["O", 0.0068, 0.5025, 0.9653], ["O", 0.0052, 0.5083, 0.6139], ["Lu", 0.369, 0.4165, 0.8037], ["Lu", 0.2231, 0.3328, 0.8782], ["Lu", 0.4436, 0.7211, 0.7013], ["Lu", 0.3206, 0.8697, 0.9402], ["O", 0.3374, 0.6912, 0.9655], ["Lu", 0.3577, 0.3199, 0.9384], ["Lu", 0.6179, 0.936, 0.7654], ["Lu", 0.0321, 0.1684, 0.7612], ["N", 0.7472, 0.1316, 0.6746], ["O", 0.1638, 0.3314, 0.6126], ["Lu", 0.4804, 0.3589, 0.6979], ["N", 0.1104, 0.4529, 0.8615], ["Lu", 0.6106, 0.5524, 0.7559], ["O", 0.6986, 0.5507, 0.9109], ["Lu", 0.0421, 0.4198, 0.8165], ["O", 0.9771, 0.8055, 0.7264], ["O", 0.3728, 0.2451, 0.8943], ["Lu", 0.6847, 0.7735, 0.8104], ["O", 0.1564, 0.9997, 0.6663], ["Lu", 0.1935, 0.5181, 0.9411], ["N", 0.6319, 0.2971, 0.8512], ["Lu", 0.1541, 0.6545, 0.6463], ["Lu", 0.903, 0.2865, 0.8771], ["O", 0.0032, 0.9973, 0.6135], ["N", 0.1668, 0.372, 0.7853], ["O", 0.7163, 0.457, 0.7282], ["O", 0.6687, 0.8393, 0.9649], ["Lu", 0.5678, 0.4495, 0.8741], ["Lu", 0.3982, 0.0983, 0.7707], ["Lu", 0.976, 0.1402, 0.9422], ["Lu", 0.1572, 0.1687, 0.6397], ["O", 0.4976, 0.0022, 0.6133], ["O", 0.1701, 0.0438, 0.764], ["Lu", 0.8558, 0.5197, 0.9371], ["Lu", 0.5365, 0.3385, 0.6331], ["O", 0.4806, 0.0418, 0.9105], ["O", 0.6698, 0.612, 0.8404], ["Lu", 0.3424, 0.0001, 0.6433], ["O", 0.375, 0.3869, 0.8457], ["O", 0.3511, 0.8614, 0.8607], ["O", 0.1755, 0.6439, 0.8034], ["Lu", 0.5332, 0.0646, 0.6978], ["O", 0.383, 0.8666, 0.7678], ["N", 0.168, 0.3182, 0.9609], ["O", 0.6795, 0.3483, 0.9644], ["O", 0.8253, 0.8197, 0.6727], ["N", 0.3755, 0.8715, 0.6767], ["O", 0.9944, 0.9913, 0.9652], ["O", 0.1724, 0.6766, 0.9152], ["Lu", 0.6748, 0.1635, 0.8178], ["O", 0.4146, 0.0629, 0.8156], ["Lu", 0.8322, 0.0472, 0.7043], ["O", 0.4039, 0.1456, 0.7239], ["Lu", 0.1687, 0.0048, 0.7121], ["O", 0.496, 0.4941, 0.9657], ["N", 0.8287, 0.1523, 0.6155], ["Lu", 0.2795, 0.6124, 0.7674], ["O", 0.1631, 0.8269, 0.6158], ["O", 0.0788, 0.1399, 0.7144], ["N", 0.4928, 0.6404, 0.7836], ["O", 0.8222, 0.3293, 0.9149], ["Lu", 0.3648, 0.8461, 0.8166], ["Lu", 0.1227, 0.3678, 0.7031], ["O", 0.4995, 0.9977, 0.9674], ["Lu", 0.7028, 0.4648, 0.8151], ["N", 0.9205, 0.2506, 0.7324], ["Lu", 0.7984, 0.337, 0.7518], ["O", 0.6723, 0.8315, 0.6121], ["O", 0.4877, 0.6827, 0.6615], ["N", 0.496, 0.5021, 0.6153], ["O", 0.0109, 0.1882, 0.898], ["N", 0.3454, 0.514, 0.9069], ["O", 0.5974, 0.9239, 0.8135], ["Lu", 0.6488, 0.1677, 0.9404], ["O", 0.294, 0.3405, 0.6736], ["Lu", 0.2715, 0.6521, 0.8802], ["Lu", 0.3246, 0.5008, 0.6389], ["O", 0.2477, 0.5678, 0.723], ["O", 0.3138, 0.6629, 0.6139], ["O", 0.6129, 0.9195, 0.7202]]}, "definitions": "The barrier for holes is the channel's valence edge less the insulator's, and that for electrons is the insulator's conduction edge less the channel's. By our own rule, the glass's valence edge passes over one filled level for every 20 anions, which in oxides usually puts it 0.2 to 0.7 eV under the highest, and with nitrogen can put it further. Its conduction edge passes over up to as many empty levels that are spread over fewer than ten atoms.", "run_times": ["r²SCAN and HSE06 on the channel's crystal (8 atoms): 8 s on 16 vCPUs (Intel Xeon).", "melt, quench and vibrations of the glass with PET-MAD, 6 runs (104 atoms): 1,142 to 2,724 s each on 4 vCPUs (AMD EPYC, Intel Xeon).", "r²SCAN relaxation of the glass in the DFT code, 6 runs (104 atoms): 261 to 567 s each on 16 vCPUs (AMD EPYC, Intel Xeon).", "levels of the glass in the DFT code, once with HSE06 and twice with dielectric-dependent PBE0, 6 runs (104 atoms): 663 to 1,160 s each on 16 vCPUs (AMD EPYC, Intel Xeon).", "melt and quench of the insulator on the channel with PET-MAD, 10 runs (276 atoms): 730 to 1,706 s each on 16 vCPUs (AMD EPYC, Intel Xeon).", "r²SCAN relaxation of the stack in the DFT code, 10 runs (372 atoms): 313 to 603 s each on 16 vCPUs (AMD EPYC, Intel Xeon)."]}